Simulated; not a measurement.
{"formula": "ZnMoTeO6", "space_group": "P2_12_12", "property": "Bader charges", "method": {"name": "r²SCAN+rVV10, with Bader's analysis of the density", "program": "our DFT code", "known_error": "In our tests on over 100 crystals, our DFT code's and VASP's mean charges of an element differed by 0.01 e in the median, and by about 0.3 e at most, in perchlorates, where our DFT code's match a calculation with all the electrons."}, "notes": ["Sites are numbered by element in the order of the structure's list, and are given only where an element's atoms differ by 0.05 e or more.", "A Bader charge is not an oxidation state: in a salt it's usually smaller, and in an alloy it also counts how the atoms share the space.", "Our own script averages the atoms' charges, and gives any maximum of the density on a bond between two like atoms of a non-metal or metalloid to those atoms.", "The values leave out spin–orbit coupling.", "The remaining notes are on the crystal's structure and ground state.", "In a wide-gap oxide of Ti, V, Nb, Ta, Mo or W, the gap in r²SCAN+rVV10 is typically 0 to 15% below the measured edge of absorption, by our tests."], "values": {"mean_charges_e": {"Zn": 1.42, "Mo": 2.72, "Te": 2.48, "O": -1.1}, "charges_of_unlike_sites_e": {"O1": -0.9, "O2": -1.24, "O3": -1.16}, "mean_basin_volumes_Å3": {"Zn": 9.1, "Mo": 10.1, "Te": 15.3, "O": 13.6}}, "structure": {"cell": {"a": 5.019, "b": 5.241, "c": 8.812}, "sites": [["Zn", "2a", 0, 0, 0.0237], ["Mo", "2b", 0, 0.5, 0.6892], ["Te", "2b", 0, 0.5, 0.2478], ["O", "4c", 0.1523, 0.2845, 0.5722], ["O", "4c", 0.2238, 0.6745, 0.1072], ["O", "4c", 0.2367, 0.1772, 0.2068]], "relaxed_in": "r²SCAN+rVV10", "starting_structure": "a measured one from the Crystallography Open Database"}, "ground_state": {"method": "r²SCAN+rVV10", "program": "our DFT code", "energy_above_hull_meV_per_atom": 13, "magnetic_order": "none"}, "run_times": {"this_property": ["Our DFT code, r²SCAN+rVV10 single point with Bader charges (18 atoms, 150 k-points): 25 s on 4 vCPUs (AMD EPYC)."]}}